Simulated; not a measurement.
{"material": "amorphous Al₀.₅In₀.₅O₁.₀₉N₀.₂₇ on GaN", "family": "amorphous insulators on GaN and silicon carbide", "design": {"channel": "GaN", "host": "In", "guest": "Al", "share": 0.5, "nitrogen": 0.2}, "what": "band alignment of amorphous Al₀.₅In₀.₅O₁.₀₉N₀.₂₇ on GaN(0001)", "method": "The line-up is the mean of 10 stacks in r²SCAN, and the insulator's edges are the median of 6 vibrating cells in dielectric-dependent PBE0. All were quenched with the learned potential PET-MAD. The channel's edges are HSE06's, with spin–orbit coupling. The code is our DFT code, but for the channel's lattice and spin–orbit shift and the permittivity, which are VASP's. The interfaces are abrupt, with no interlayer. A stack has a gap if r²SCAN gives it over 0.3 eV at its one k-point. The others are averaged in, and the barriers are unsound if they are the majority. The optical permittivity is from r²SCAN in VASP.", "check_against_measurements": {"summary": "Barriers for holes were compared with 18 photoemission values from three groups, mostly of simple oxides on GaN. A change of insulator within one group's values was 0.63 eV off, against 1.03 eV for predicting no change, but among the metal oxides alone it was hardly better than predicting no change. Barriers for electrons failed the same check (1.6 eV off, no better than no change), and oxynitrides, the interface's own dipole and the other properties are unchecked.", "properties": {"barrier for holes": {"bar": "missed, with an error in a change of 0.63 eV, where 0.5 was allowed and predicting no change gives 1.03", "least_change_taken_as_resolved": "0.65 eV"}}, "failed": {"barrier for electrons": "an error in a change of 1.63 eV, against a bar of 0.50 and 1.60 for predicting no change"}}, "known_limit": "Against 12 measured cases on GaN and SiC, ten of this method's conduction edges were within about 0.8 eV, as often high as low. MgO's was about 3 eV too low, and that of an oxide of Al and Ti 1.5 eV too high. So a change in the barrier for electrons between insulators was no better than predicting none.", "caveats": ["By our own rule, a cell is partly crystallised if its cations' strongest Bragg peak is over half a perfect crystal's. Glassy ones have 0.15 to 0.4 of it, and some lie between.", "The hybrid's gaps of these glasses can miss those of real films by about 2 eV either way. Silica's is 9.9 eV against a measured 8.9 (Afanas'ev and Stesmans, 2000), and MgO's barriers on GaN are 2.3 eV for holes and 0.1 for electrons, against a measured 1.2 and 2.8 (Supardan and colleagues, 2019)."], "against_photoemission": "This very pair wasn't compared. In the check's Al₂O₃ on GaN, the insulator's conduction edge over the channel's valence edge is 0.13 eV above the median of 3 series of measurements (whose values span 0.8 eV), and the barrier for holes is within 0.1 eV of the median of 2 series of measurements (whose values span 0.8 eV). In the check's Al₀.₆₄Ti₀.₃₆O₁.₆₈ on GaN, the insulator's conduction edge over the channel's valence edge is 1.55 eV above one group's measured value, and the barrier for holes is 0.66 eV above one group's measured value. Nitrogen moves the valence edge, and this design may miss by another amount.", "percent_of_stacks_with_a_gap": 100.0, "channel_gap_ev": 3.154, "values": {"electron_barrier_ev": -0.757, "hole_barrier_ev": 0.673, "insulator_gap_ev": 3.071, "density_g_cm3": 4.878, "optical_permittivity": 3.952}, "standard_errors_of_sampling": {"electron_barrier_ev": 0.082, "hole_barrier_ev": 0.098, "insulator_gap_ev": 0.056, "density_g_cm3": 0.04, "optical_permittivity": 0.037}, "partly_crystallised_but_counted_with_the_rest": {"stacks": "0 of 10", "cells_of_the_glass": "0 of 6"}, "definitions": "The barrier for holes is the channel's valence edge less the insulator's, and that for electrons is the insulator's conduction edge less the channel's. By our own rule, the glass's valence edge passes over one filled level for every 20 anions, which in oxides usually puts it 0.2 to 0.7 eV under the highest, and with nitrogen can put it further. Its conduction edge passes over up to as many empty levels that are spread over fewer than ten atoms.", "run_times": ["r²SCAN and HSE06 on the channel's crystal in our DFT code (4 atoms): 11 s on 16 vCPUs (Intel Xeon).", "melt, quench and vibrations of the glass with PET-MAD, 6 runs (123 atoms): 1,478 to 2,687 s each on 4 vCPUs (AMD EPYC, Intel Xeon).", "r²SCAN relaxation of the glass in our DFT code, 6 runs (123 atoms): 149 to 577 s each on 16 vCPUs (Intel Xeon).", "levels of the glass in our DFT code, once with HSE06 and twice with dielectric-dependent PBE0, 6 runs (123 atoms): 332 to 1,679 s each on 16 vCPUs (Intel Xeon).", "melt and quench of the insulator on the channel with PET-MAD, 10 runs (304 atoms): 1,316 to 3,670 s each on 16 vCPUs (AMD EPYC).", "r²SCAN relaxation of the stack in our DFT code, 10 runs (394 atoms): 278 to 1,284 s each on 16 vCPUs (Intel Xeon)."]}